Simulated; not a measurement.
{"formula": "TiO2", "space_group": "Pnma", "property": "effective masses", "method": {"name": "r²SCAN without spin–orbit coupling or phonons, as the bare bands' conductivity masses, averaged over each edge's carriers at 300 K", "program": "The DFT code and BoltzTraP2 26.3.1", "known_error": "We have no test on bands as narrow as its holes', whose masses depend strongly on the functional, and whose real carriers often hop as small polarons, while in our tests the electrons' masses of 12 semiconductors were 8% off HSE06's."}, "notes": ["A carrier's mass is the harmonic mean over directions.", "The distance to the next band is the least at one k-point, among the states within 0.1 eV of the edge.", "Coordinates of k are in the reciprocal axes of the conventional cell.", "The remaining notes are on the crystal's structure and ground state.", "A crystal with this formula and space group has been made, but this one began from another, predicted structure, and needn't have the same arrangement of atoms.", "In a wide-gap oxide of Ti, V, Nb, Ta, Mo or W, the gap in r²SCAN is typically 0 to 15% below the measured edge of absorption, by our tests."], "caution": "The crystal's structure or ground state is in some doubt; see the notes after the results.", "values": {"electron_mass_mₑ": 2.5, "electron_masses_by_direction_mₑ": {"along b": 1.5, "along a": 2.0, "along c": 35}, "electron_density_of_states_mass_mₑ": 4.5, "effective_density_of_conduction_states_at_300_K_per_cm3": 2.4e+20, "conduction_bottom_at": "Γ", "distance_to_the_next_conduction_band_eV": 0.0, "hole_mass_mₑ": 3.3, "hole_masses_by_direction_mₑ": {"along b": 1.9, "along c": 4.0, "along a": 7.5}, "hole_density_of_states_mass_mₑ": 6.2, "effective_density_of_valence_states_at_300_K_per_cm3": 3.9e+20, "valence_top_at": "near k = (0, 0.33, 0)", "distance_to_the_next_valence_band_eV": 0.0}, "measured": ["Measured on TiO2 (anatase, I41/amd): electron mass 1 m_e (single crystal).", "Measured on TiO2 (anatase, I41/amd): electron mass 1 m_e (approximate).", "Measured on TiO2 (anatase, I41/amd): electron mass 1 m_e (smallest effective mass, slightly oxygen-deficient).", "Measured on TiO2 (anatase, I41/amd): hole mass 0.8 m_e (298 K).", "Measured on TiO2 (anatase, I41/amd): hole mass 0.8 m_e."], "structure": {"cell": {"a": 5.857, "b": 3.723, "c": 9.036}, "sites": [["Ti", "4c", 0.0061, 0.25, 0.1356], ["O", "4c", 0.5359, 0.25, 0.5829], ["O", "4c", 0.2736, 0.25, 0.2265]], "relaxed_in": "r²SCAN", "starting_structure": "a calculated one from the Open Quantum Materials Database"}, "ground_state": {"method": "r²SCAN", "program": "dft", "energy_above_hull_meV_per_atom": 67, "magnetic_order": "none"}, "notes_on_the_results": {"notes": ["The remaining notes are on the crystal's structure and ground state.", "The crystal's relaxation moved far from the starting structure.", "The crystal lies 67 meV per atom above another structure of this formula, a measured one (COD 7206075) in space group I4_1/amd."]}, "run_times": {"this_property": ["r²SCAN single point with band energies, 2 runs (12 atoms, 48 k-points): 6 s (bands at 1 k-point) and 14 s (bands at 64 k-points) on 4 vCPUs (AMD EPYC).", "r²SCAN single point with band energies, 4 runs (12 atoms, 48 k-points): from 8 s (bands at 281 k-points) to 15 s (bands at 320 k-points) on 16 vCPUs (AMD EPYC), summing to 42 s.", "BoltzTraP2, band interpolation and Boltzmann transport (12 atoms, 8 bands, 559 irreducible k-points): 7 s on 4 vCPUs (AMD EPYC).", "Together these used 13 vCPU-minutes."]}}